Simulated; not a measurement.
{"step": "H in the O vacancy → the vacancy + H on a nearby anion, in a cell of charge +1", "site": "a vacancy of O", "place": "0.5 Å into the amorphous SiO₂ from interface 2, amorphous InGaZnO₄ over amorphous SiO₂", "stack": "amorphous SiO₂ on amorphous InGaZnO₄ (model 2)", "series": ["the reactions of one O vacancy (at O176, a vacancy of O) in a stack of amorphous SiO₂ on amorphous InGaZnO₄ (model 2), by the reagent", "the step H in the O vacancy → the vacancy + H on a nearby anion, in a cell of charge +1, at the O vacancy of amorphous SiO₂ in a stack of amorphous SiO₂ on amorphous InGaZnO₄ (model 2), by its depth at interface 2, amorphous InGaZnO₄ over amorphous SiO₂"], "model": "The clean cell has 245 atoms and is 11.0 × 11.0 Å in the plane. It repeats 14 Å of amorphous InGaZnO₄ and 13 Å of amorphous SiO₂, with no vacuum. The periodic stack has 14 Å of amorphous InGaZnO₄ and 13 Å of amorphous SiO₂, with two abrupt interfaces and no hydrogen. Both glasses were melted and quenched together, with walls to keep their cations from mixing, on the learned potential NEP89, and then annealed on the learned potential PET-MAD, while a restraint kept the layers from polarising along the normal. This one was chosen from 8 that r²SCAN relaxed, by their energies, gaps, built-in fields and odd coordinations. r²SCAN aged it by keeping whichever of 280 local disturbances lowered it, and relaxed its atoms and its period at a fixed area. It is one model of many possible local structures.", "method": "Plane-wave PAW DFT in our DFT code, with waves that fade out about a cutoff of 510 eV and end at 561, the one k-point (¼, ¼, ¼) and 0.01 eV of Gaussian smearing. A model of springs sketched routes for this step, with its possible partners and the sides from which they meet. A learned potential followed those, and proposed 4 routes. The meta-GGA r²SCAN took a single point at each one's top, and relaxed the ends of the lowest 2, with all atoms free in a fixed lattice. It ran a climbing-image nudged elastic band of five inner images on 1 of them. The screened hybrid HSE06 then relaxed that route's ends and band again. The values in the double range-separated hybrid HISS are single points on HSE06's structures. A charge's periodic images are removed by this study's own solution of Komsa and Pasquarello's model for layered dielectrics. A band edge is the bulk's in the same functional, lined up by the potential in its layer. Every functional's start, top and end were solved with a search for lower electronic states. This is one step at one site of one model, and another mechanism can be lower. The energies have no vibrations, tunnelling or temperature.", "known_errors": "Against 10 measured activation energies of H₂'s reaction with dangling bonds and of the H's loss, with zero-point terms, HSE06 was 0.35 eV off on average (16% of their size). That missed our marks, but beat predicting no change between like cases. The others' mean misses were: HISS 0.36 eV (17%), r²SCAN 0.39 eV (18%). At the Si and Ge of a channel, its barriers counted from H₂ in the gas were on average 0.33 eV too low (21%), and its energies to free an H atom 0.48 eV too high (18%). Some of the measured barriers count from H₂ dissolved in the oxide, which could move that first error by 0.1 eV (6%) either way. Those are all in Si, SiGe, SiC or SiO₂, and no other material's, passivant's or step's energy was checked. In 162 cases drawn at random, a wider search from another seed found a top over 0.1 eV lower in r²SCAN for 11, by up to 1.05 eV (65% of its barrier). In 124 cases, VASP's r²SCAN barrier on the same structures differed by 0.01 eV on average (0.9%).", "notes": ["In r²SCAN another route's end, with the products placed otherwise, lies 0.93 eV under this one's, so the barrier from there is that much higher.", "The two paths differ in whether Ga9–O103, In35–O94, In37–O139, Zn42–O236, Zn53–O73, Zn43–O236, Zn42–O94, Zn47–O103 and Zn53–O139 change, so some of the functionals' spread may come from that.", "HSE06's end relaxed to another structure than r²SCAN's, with an atom over 0.7 Å away, so their reaction energies and the barriers from there can't be compared."], "conventions": "The reaction energy is the end's less the start's. Each is this route's own local minimum, with the reactants or the products side by side, and their lowest form can lie well under it. Atoms keep their numbers in the clean stack, but for added ones and the site's own H, which follow those, and z runs across the layers. Each near atom is given in one periodic image, so a bond may cross the cell's edge. An IAO charge is an atom's charge in our DFT code's intrinsic atomic orbitals. This thin cell's gap is wider than the bulk's, so it can hold a carrier on atoms that it would leave in a thick layer.", "bonds_in_HSE06": {"broken": ["Ga9–O103", "In35–O94", "In37–O139", "Zn42–O236", "Zn43–O68", "Zn53–O73", "Si142–H246"], "formed": ["Zn42–O94", "Zn43–Si142", "Zn47–O103", "Zn53–O139", "O236–H246"]}, "barrier_eV": {"HSE06": 2.69, "HISS": 3.03, "r²SCAN": 2.72}, "reverse_barrier_eV": {"HSE06": 0.85, "HISS": 0.87, "r²SCAN": 0.64}, "reaction_energy_eV": {"HSE06": 1.84, "HISS": 2.16, "r²SCAN": 2.07}, "agreement_of_the_functionals": "The hybrids' path and the others' join different structures, so their values can't be compared.", "paths": {"HSE06": {"distance_along_it_angstrom": [0.0, 1.16, 2.55, 4.24, 5.49, 6.01, 7.47], "uncorrected_energy_eV": [0.0, 0.15, 2.7, 2.08, 1.83, 1.96, 1.79], "lengths_angstrom": {"Ga9–O103": [2.07, 2.33, 2.35, 2.39, 2.58, 2.49, 2.62], "In35–O94": [2.19, 2.21, 2.23, 2.3, 2.4, 2.37, 2.62], "In37–O139": [2.45, 2.54, 2.51, 2.71, 2.65, 2.69, 2.89], "Zn42–O94": [3.18, 3.08, 2.82, 2.48, 2.1, 2.19, 2.04], "Zn42–O236": [1.97, 2.0, 2.14, 2.15, 3.14, 2.78, 3.23], "Zn42–H246": [2.65, 2.77, 2.26, 2.35, 2.49, 2.44, 2.47], "Zn43–O68": [2.18, 2.17, 2.55, 3.39, 3.37, 3.39, 3.39], "Zn43–Si142": [3.93, 3.73, 3.18, 2.49, 2.5, 2.49, 2.48], "Zn43–H246": [2.96, 2.63, 2.02, 2.13, 2.32, 2.28, 2.36], "Zn47–O103": [2.89, 2.22, 2.16, 2.12, 2.03, 2.07, 2.03], "Zn53–O73": [2.07, 2.05, 2.07, 2.17, 2.29, 2.23, 3.16], "Zn53–O139": [2.86, 2.69, 2.63, 2.51, 2.4, 2.45, 2.13], "Si142–H246": [1.48, 1.48, 2.32, 3.46, 3.92, 3.9, 3.98], "O236–H246": [2.84, 2.55, 1.05, 0.96, 0.97, 0.97, 0.96]}}, "r²SCAN": {"distance_along_it_angstrom": [0.0, 0.74, 1.46, 2.22, 3.03, 3.78, 4.5], "uncorrected_energy_eV": [0.0, 0.11, 1.05, 2.71, 2.41, 2.13, 2.06], "lengths_angstrom": {"Zn42–H246": [2.64, 2.67, 2.52, 2.22, 2.24, 2.36, 2.4], "Zn43–O68": [2.2, 2.33, 2.57, 2.76, 3.27, 3.48, 3.57], "Zn43–Si142": [3.92, 3.64, 3.24, 3.09, 2.63, 2.5, 2.46], "Zn43–O236": [1.96, 1.96, 2.04, 2.14, 2.61, 2.94, 2.88], "Zn43–H246": [2.94, 2.51, 2.07, 1.95, 1.9, 2.03, 2.15], "Si142–H246": [1.48, 1.49, 1.65, 2.28, 2.73, 3.33, 3.77], "O236–H246": [2.84, 2.57, 1.95, 1.09, 1.0, 0.97, 0.97]}}}, "hydrogen's_vibrations_in_r²SCAN": {"moving_atoms_with_all_others_held": ["H246"], "harmonic_modes_per_cm": {"start": [789, 956, 2162], "top": [897, 1139, 1429], "end": [617, 757, 3552]}, "note": "The top's unstable mode needs atoms that are held here, so it isn't among these, and the top's zero-point term keeps a mode too many.", "zero_point_energy_to_add_eV": {"barrier": {"H": -0.027, "D": -0.019}, "reverse_barrier": {"H": -0.09, "D": -0.064}, "reaction_energy": {"H": 0.063, "D": 0.045}}}, "rates": {"about": "Estimates as (kT/h) exp(−barrier/kT), with any zero-point term above, and with no entropy or tunnelling. They are for atoms that already lie as at that end, so the supply of a reactant isn't in them. A barrier under 0.15 eV has none, nor has a path with no top between its ends, or an end that is held or that lies over a dip. The isotope ratio is from the harmonic partition functions of the modes above. An error of 0.1 eV is a factor of 18 at 125 °C, and of 6 at 400 °C.", "forward at 125 °C": {"log10_per_second": {"HSE06": -20.8, "HISS": -25.1, "r²SCAN": -21.2}, "rate_over_that_with_D_for_every_moving_H": 1.3}, "forward at 400 °C": {"log10_per_second": {"HSE06": -6.8, "HISS": -9.3, "r²SCAN": -7.0}, "rate_over_that_with_D_for_every_moving_H": 1.1}, "reverse at 125 °C": {"log10_per_second": {"HSE06": 3.3, "HISS": 3.0, "r²SCAN": 6.0}, "rate_over_that_with_D_for_every_moving_H": 2.3}, "reverse at 400 °C": {"log10_per_second": {"HSE06": 7.5, "HISS": 7.3, "r²SCAN": 9.0}, "rate_over_that_with_D_for_every_moving_H": 1.6}}, "electrons_in_HSE06": {"gap of amorphous InGaZnO₄, eV": 2.62, "start": {"iao_charges": {"H246": -0.23, "Si142": 1.56, "Zn43": 1.51, "Zn42": 1.49, "O236": -1.24}}, "top": {"iao_charges": {"H246": 0.22, "Si142": 1.03, "Zn43": 1.46, "Zn42": 1.49, "O236": -1.09}, "localised orbitals over the valence edge of amorphous InGaZnO₄": [{"eV": 1.37, "spin": "both", "filling": 1.0, "largest_shares": {"Si142": 0.32, "H246": 0.19, "O83": 0.09, "O236": 0.07}}]}, "end": {"iao_charges": {"H246": 0.36, "Si142": 1.03, "Zn43": 1.24, "Zn42": 1.49, "O236": -0.97}, "localised orbitals over the valence edge of amorphous InGaZnO₄": [{"eV": 0.43, "spin": "both", "filling": 1.0, "largest_shares": {"Si142": 0.29, "Zn43": 0.25, "O83": 0.08, "O61": 0.08}}]}}, "ends_in_HSE06": {"start": [{"atom": "H246", "bonds_angstrom": {"Si142": 1.477}}, {"atom": "Si142", "bonds_angstrom": {"H246": 1.477, "O83": 1.603, "O64": 1.628, "O61": 1.686}, "bond_angles_degrees": [105.7, 106.4, 109.0, 110.3, 112.5, 112.7]}, {"atom": "Zn43", "bonds_angstrom": {"O139": 1.911, "O124": 1.922, "O236": 1.961, "O68": 2.183}, "bond_angles_degrees": [88.1, 90.8, 100.1, 106.7, 123.2, 129.4]}, {"atom": "Zn42", "bonds_angstrom": {"O209": 1.862, "O137": 1.931, "O236": 1.968}, "bond_angles_degrees": [96.7, 111.8, 137.9]}, {"atom": "O236", "bonds_angstrom": {"Zn43": 1.961, "Zn42": 1.968, "Zn54": 2.103, "In39": 2.14}, "bond_angles_degrees": [85.6, 99.3, 107.3, 116.0, 123.7, 126.9]}], "end": [{"atom": "H246", "bonds_angstrom": {"O236": 0.963}}, {"atom": "Si142", "bonds_angstrom": {"O83": 1.647, "O64": 1.655, "O61": 1.724, "Zn43": 2.475}, "bond_angles_degrees": [87.6, 103.0, 105.2, 105.3, 121.3, 128.8]}, {"atom": "Zn43", "bonds_angstrom": {"O124": 2.04, "O236": 2.092, "O139": 2.128, "Si142": 2.475}, "bond_angles_degrees": [88.2, 92.5, 111.5, 118.7, 118.7, 120.0]}, {"atom": "Zn42", "bonds_angstrom": {"O209": 1.837, "O137": 1.894, "O94": 2.045}, "bond_angles_degrees": [88.2, 103.5, 151.3]}, {"atom": "O236", "bonds_angstrom": {"H246": 0.963, "Zn54": 2.023, "Zn43": 2.092, "In39": 2.205}, "bond_angles_degrees": [91.5, 93.9, 101.5, 111.1, 123.9, 128.5]}]}, "near_atoms_in_HSE06_angstrom": {"start": {"H246": [0.72, -0.33, -1.16], "O236": [-0.78, 0.48, 1.11], "Zn43": [0.25, 2.05, 0.53], "Zn42": [-1.61, -0.88, -0.04], "Zn54": [0.33, -1.1, 1.92], "Si142": [2.09, -0.7, -1.59], "O209": [-0.5, -2.29, 0.46], "O83": [2.39, -2.14, -0.95], "O61": [3.11, 0.46, -0.93], "O139": [1.73, 2.2, 1.72], "O124": [-0.1, 2.99, -1.11], "Zn41": [3.04, 0.69, 1.3], "O123": [1.14, 1.43, -2.79], "O101": [-3.06, 1.92, 0.07], "In39": [-2.37, 1.48, 2.15], "O64": [2.26, -0.7, -3.21], "O68": [-1.17, 3.38, 1.51], "O137": [-3.5, -0.56, -0.28], "Ga9": [3.29, -2.39, 0.67], "In26": [0.91, 1.75, 3.58], "Si159": [0.5, 2.9, -2.63], "Si163": [1.23, 0.33, -3.97], "In31": [-2.03, 3.71, -0.5], "Si161": [-4.0, 0.93, -0.79], "O117": [-0.15, -0.48, -4.18], "In35": [-1.78, -3.64, 1.85], "O94": [-3.39, -3.48, 0.37], "Zn53": [0.47, 4.75, 1.97], "Zn47": [-4.55, -1.99, 0.37], "O198": [-2.06, -4.9, -1.39], "In37": [3.61, 3.37, 2.76], "O103": [4.36, -3.87, -0.31], "O73": [-0.16, 4.73, 3.94]}, "top, those over 0.1 Å from the start": {"H246": [0.0, 0.0, 0.0], "O236": [-0.65, 0.31, 0.76], "Zn43": [0.53, 1.94, 0.22], "Zn42": [-1.91, -1.21, -0.06], "Zn54": [0.28, -1.15, 1.99], "Si142": [1.83, -0.51, -1.34], "O209": [-0.58, -2.37, 0.47], "O83": [2.26, -2.02, -0.8], "O61": [3.15, 0.54, -0.82], "O139": [1.69, 2.29, 1.68], "O124": [-0.06, 3.12, -1.17], "O123": [1.16, 1.57, -2.82], "O101": [-2.99, 1.71, 0.02], "O64": [2.11, -0.64, -2.98], "O68": [-1.24, 3.28, 1.48], "O137": [-3.73, -0.75, -0.29], "Ga9": [3.18, -2.21, 0.79], "Si159": [0.53, 3.03, -2.7], "In31": [-2.04, 3.57, -0.53], "Si161": [-4.05, 0.78, -0.8], "Zn53": [0.54, 4.64, 1.91], "Zn47": [-4.88, -2.33, 0.11], "O103": [4.55, -3.74, -0.36], "O73": [-0.1, 4.6, 3.87]}, "end, those over 0.1 Å from the start": {"H246": [-1.42, 0.19, 0.56], "O236": [-0.8, 0.47, 1.24], "Zn43": [0.61, 1.17, -0.15], "Zn42": [-2.27, -1.96, -0.32], "Zn54": [0.17, -1.12, 2.03], "Si142": [1.99, -0.48, -1.37], "O209": [-0.63, -2.38, 0.41], "O83": [2.24, -2.0, -0.78], "O61": [3.37, 0.43, -0.88], "O139": [1.5, 2.28, 1.43], "O124": [-0.05, 2.85, -1.09], "Zn41": [2.99, 0.87, 1.2], "O123": [1.22, 1.53, -2.91], "O101": [-2.85, 1.53, 0.02], "In39": [-2.36, 1.6, 2.3], "O64": [2.16, -0.68, -3.01], "O68": [-1.29, 3.4, 1.57], "O137": [-3.83, -0.89, -0.39], "Ga9": [3.05, -2.14, 0.88], "In26": [0.93, 1.82, 3.39], "In31": [-2.0, 3.45, -0.44], "Si161": [-3.95, 0.7, -0.82], "In35": [-1.51, -3.82, 1.95], "O94": [-3.45, -3.54, 0.21], "Zn53": [0.79, 4.28, 1.23], "Zn47": [-5.07, -2.41, 0.05], "O198": [-1.97, -4.82, -1.42], "In37": [3.7, 3.52, 2.84], "O103": [4.56, -3.84, -0.41], "O73": [-0.26, 5.01, 4.12]}}, "run_times": ["r²SCAN relaxation in our DFT code (245 atoms): 64 s on 16 vCPUs (AMD EPYC).", "r²SCAN single point with a search for lower states in our DFT code, 4 runs (245 atoms): 119 to 389 s each on 16 vCPUs (AMD EPYC, Intel Xeon).", "sketches of the reaction's routes from a model of springs: 7 s on 2 vCPUs (AMD EPYC).", "searches for saddles and their ends with a learned potential, and not DFT (245 atoms): 50 s on one shared H100.", "r²SCAN single point in our DFT code, 4 runs (245 atoms): 41 to 106 s each on 16 vCPUs (AMD EPYC).", "r²SCAN relaxation of a reaction's end in our DFT code, 4 runs (245 atoms): 120 to 285 s each on 16 vCPUs (AMD EPYC).", "r²SCAN elastic band in our DFT code (245 atoms): 1,215 s on 16 vCPUs (AMD EPYC).", "HSE06 relaxation in our DFT code (245 atoms): 499 s on 16 vCPUs (AMD EPYC).", "HSE06 single point with a search for lower states in our DFT code, 4 runs (245 atoms): 36 to 41 s each on one H200.", "HSE06 relaxation of a reaction's end in our DFT code, 2 runs (245 atoms): 20 to 32 s each on one H200.", "HSE06 elastic band in our DFT code (245 atoms): 155 s on one H200.", "HISS single point with a search for lower states in our DFT code, 4 runs (245 atoms): 60 to 76 s each on one H200.", "r²SCAN displacements of hydrogen in our DFT code, 3 runs (245 atoms): 177 to 307 s each on 16 vCPUs (AMD EPYC)."]}